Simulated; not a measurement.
{"formula": "Cu2ZnGeSe4", "space_group": "I-42m", "property": "second-order optical susceptibility", "method": {"name": "r²SCAN perturbation theory to third order, for the electrons at low frequency with the ions held", "program": "The DFT code, with our own scripts for the figures over directions", "known_error": "The error of these figures isn't known, since our tests against measurement counted no such run."}, "notes": ["The response has local fields but no excitons, and keeps r²SCAN's own gap, which is about 0.1 eV on its k-mesh, though a mesh can miss the band edges.", "A direction in square brackets is a lattice vector's.", "The remaining notes are on the crystal's structure and ground state.", "r²SCAN puts Cu's and Ag's filled d levels too high, so such a compound's gap is typically 0.6 to 1.1 eV too narrow, and can close."], "caution": "Some of these results are doubtful; see the notes after them.", "structure": {"cell": {"a": 5.578, "c": 11.192}, "sites": [["Cu", "4d", 0, 0.5, 0.25], ["Zn", "2a", 0, 0, 0], ["Ge", "2b", 0, 0, 0.5], ["Se", "8i", 0.245, 0.245, 0.3709]], "relaxed_in": "r²SCAN", "starting_structure": "a calculated one from the Materials Project"}, "values": {"powder_d_pm_per_V": null, "largest_d_with_pump_and_harmonic_polarised_alike_pm_per_V": null}, "ground_state": {"method": "r²SCAN", "program": "dft", "energy_above_hull_meV_per_atom": 8, "magnetic_order": "none"}, "notes_on_the_results": {"notes": ["This run failed a check, so its figures are only in these notes, as calculated, and aren't given as values. In r²SCAN the gap is only 0.09 eV, which is too small for us to rely on a response of third order. In r²SCAN the least direct gap is only 0.09 eV, which is too small for us to rely on a response of third order. The program's own bound on the numerical error of its third-order response, in r²SCAN, stayed over a quarter of the largest entry on the meshes that were tried.", "d = χ⁽²⁾/2 in pm/V, with x, y and z along a, b and c: d₁₄ = −683, and symmetry gives the rest.", "Kurtz and Perry's root mean square over orientations, as for a powder, is 577 pm/V. With the pump and its harmonic polarised alike, d reaches 788 pm/V, along [221].", "The electrons' refractive index at low frequency is 3.687 for light polarised across c and 3.587 along it. Miller's ratio, the powder's d over the cube of the mean susceptibility of 12.3, is 0.306 pm/V.", "The k-points, the basis and the real-space grids leave an error of up to about 100% of the largest entry of χ⁽²⁾. That is the program's own bound, whose part from the k-points was 2 to 25 times the true error in our tests. Where copper's 3d shell is filled, it lies too high in r²SCAN, which tends to make the gap far too narrow, so the electrons' response may be several times too large."]}, "run_times": {"this_property": ["r²SCAN DFPT Raman tensors and χ⁽²⁾ with their ground state, 2 runs (8 atoms): 5.4 min (4×4×4 k-mesh, 6×6×6 k-mesh for the field's response in a reduced basis) and 53 min (6×6×6 k-mesh, 1,200-point k-mesh for the field's response in a reduced basis) on 16 vCPUs (AMD EPYC)."]}}